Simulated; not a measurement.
{"formula": "CaSb10O10S6", "space_group": "C2/c", "property": "point defect", "of": {"defect": "La on Ca's site"}, "method": {"name": "r²SCAN supercell at one k-point, searched from several starting structures in PBEsol, corrected for its size, and set against HSE06's band edges", "program": "VASP 6.6.1, with our DFT code for the band edges and the permittivity, and pydefect 0.10.1 for the correction"}, "notes": ["Charges from +1 to −1 were calculated, in a supercell of 108 atoms whose images lie 11.4 Å apart. There, at one mean-value k-point, away from Γ, VASP relaxed ten defect structures with PBEsol, and then, with r²SCAN, the best at each charge that the defect held. A relaxation stops, often at its first step in the second functional, once it is predicted to gain under 4 meV more in the first or 8 meV in the second, and that gain is counted. One that runs out of steps may have up to 50 meV left. The size correction (after Kumagai and Oba) uses a static permittivity taken as 15 to 26 by axis. In our DFT code's perturbation theory with r²SCAN a polar vibration is too near zero in frequency to fix the permittivity, and that vibration is taken as real and very soft.", "The remaining notes are on the crystal's structure and ground state.", "The gap in r²SCAN is typically 20 to 30% too narrow, by our tests."], "caution": "Some of these results are doubtful; see the notes after them.", "structure": {"cell": {"a": 25.599, "b": 5.721, "c": 17.142, "beta": 117.58}, "sites": [["Ca", "4e", 0, 0.0513, 0.25], ["Sb", "8f", 0.0484, 0.4932, 0.9096], ["Sb", "8f", 0.0601, 0.056, 0.0836], ["Sb", "8f", 0.097, 0.3885, 0.7501], ["Sb", "8f", 0.1638, 0.1131, 0.4503], ["Sb", "8f", 0.2261, 0.4095, 0.1324], ["O", "8f", 0.0242, 0.1698, 0.4815], ["O", "8f", 0.0298, 0.3844, 0.1796], ["O", "8f", 0.0438, 0.1439, 0.6637], ["O", "8f", 0.0615, 0.2808, 0.8251], ["O", "8f", 0.0824, 0.2451, 0.3717], ["S", "8f", 0.1723, 0.0722, 0.3119], ["S", "8f", 0.1751, 0.2533, 0.6417], ["S", "8f", 0.2043, 0.4836, 0.9742]], "relaxed_in": "r²SCAN", "starting_structure": "a measured one from the Crystallography Open Database"}, "values": {"host_band_gap_eV": 2.5, "stable_charges": [1, 0], "further_charges_may_be_stable": true, "transition_levels": [{"charges": "+1/0", "above_valence_band_eV": 2.44, "below_conduction_band_eV": 0.07, "kind": "shallow donor"}], "formation_energy_with_fermi_level_at_valence_band_top_eV": {"+1": -1.29, "0": 1.15}, "formation_energy_with_fermi_level_in_mid_gap_eV": -0.04, "growth_for_these_energies": {"favours_the_defect": "most", "chemical_potentials_from_elements_at_0_K_eV": {"La": -6.41, "Ca": -5.09}, "in_equilibrium_with": ["elemental Sb", "solid Sb₂O₃ from the Materials Project", "solid Sb₂OS₂ from the Materials Project", "solid La₃Sb₅O₁₂ from the Materials Project"]}}, "ground_state": {"method": "r²SCAN", "program": "our DFT code", "energy_above_hull_meV_per_atom": 0, "magnetic_order": "none"}, "notes_on_the_results": {"notes": ["The perfect crystal gains by a distortion that a defect or a carrier set off in another calculation, so it is probably unstable at 0 K, and these numbers are for the undistorted form.", "Aligned by the mean electrostatic potential, HSE06's valence-band top lies 0.31 eV below r²SCAN's, and its conduction-band bottom 0.18 eV above r²SCAN's, whose gap is 2.02 eV with the supercell's settings. These values leave out spin–orbit coupling, which narrows the ground state's gap by 0.04 eV. Unless it is said below, a deep level stays put while those edges move, so its depth changes by that edge's shift.", "The level (+1/0) is shallow: no deeper state of its electron was found by a search that began in PBEsol, and a hydrogen-like model with a calculated band mass of 1.8 free-electron masses binds it by roughly 0.067 eV.", "At a charge of +1, it has 8 O at 2.47 to 2.57 Å, where Ca had 8 O at 2.42 to 2.55 Å.", "Where La has a partly filled d or f shell, its levels are less sure, since r²SCAN misplaces such a shell. At a charge of −1 the extra electrons spread widely from each of the search's usual starting structures that settled in PBEsol, whose conduction band lies too low. So four distorted starting structures were relaxed again at a k-point where that band lies 0.05 eV higher. None gave a settled structure with those electrons localised in the gap. A DX centre isn't ruled out.", "O₂ is taken as no richer than at 1000 K and 1 bar, and all else is at 0 K. With the Fermi level less than 1.29 eV above the valence-band top its energy is below zero, so it would form until it had pushed the Fermi level back.", "By this method, one electron traps itself in the perfect crystal by 0.39 eV, which is more than a shallow level here binds it. So it may trap itself beside the defect too, and that level be deeper. Only the nearest neighbours are listed, so longer bonds may be left out. HSE06 often makes so wide a gap too narrow, by a few tenths of an eV or, in the widest, by over 2 eV, so levels may lie further from one edge or both than is given, and one just inside the true gap may be missed. The edges' error also passes into the formation energies of charged states, and of those with a shallow or localised carrier."], "on_the_method": {"known_error": "Twenty donors' levels were 0.15 eV from measured ones on average, but the seven deeper than 0.1 eV were 0.4 off and the worst 1.4; formation energies were 0.5 eV off for Schottky and Frenkel pairs, nearly all in halides, and a like calculation of neutral oxygen vacancies was 0.8 eV off."}}, "run_times": {"this_property": ["Our DFT code, HSE06 single point with band energies (54 atoms, 5 k-points, bands at 4 k-points): 12 min on 32 vCPUs (AMD EPYC).", "Our DFT code, r²SCAN single point with band energies (54 atoms, 24 k-points, bands at 4 k-points): 27 s on 16 vCPUs (AMD EPYC).", "Our DFT code, r²SCAN DFPT Γ-point phonons, permittivity and Born charges with their ground state (54 atoms, 24 k-points, further k-points of its own for the field's response): 15 min on 16 vCPUs (AMD EPYC).", "Our DFT code, r²SCAN DFPT Γ-point phonons with their ground state (54 atoms, 60 k-points): 40 min on 16 vCPUs (AMD EPYC).", "pydefect, finite-size charge corrections, 9 runs: 2 to 3 s each on 4 vCPUs (AMD EPYC), summing to 26 s.", "Its runs, timed or not, include those on the perfect crystal, and any on an element, but not those behind its hull of competing phases."]}}